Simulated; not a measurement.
{"property": "XPS core-level shifts at a defect", "host": "bixbyite Sc₂O₃", "formula": "Sc2O3", "space_group": "Ia-3", "defect": "N on a site of O next to Zr on a site of Sc", "symbol": "N_O–Zr_Sc(0)", "charge": 0, "series": ["Core-level shifts of N in bixbyite Sc₂O₃", "Core-level shifts of Zr in bixbyite Sc₂O₃", "Core-level shifts of the host's atoms around a guest on a site of O next to Zr on a site of Sc in bixbyite Sc₂O₃"], "method": "Every value is calculated by DFT, and not measured, in the plane-wave PAW program VASP 6.6.1. The cell has 160 sites, on a lattice from r²SCAN in our DFT code, with one mean-value k-point, a cutoff of 410 eV and the PAW files N, O, Sc_sv and Zr_sv. The start is the lowest state of this charge in an earlier search of many sites, shapes and spins, in r²SCAN and HSE06. Its relaxation is in the meta-GGA r²SCAN, as a closed shell. That state's bonds, charges and core levels are used to choose at most three atoms, within 5.5 Å of the defect. On that structure, r²SCAN, the screened hybrid HSE06 and the GGA PBEsol give each one's binding energy as the difference of two total energies (ΔSCF), without and with a whole core hole. Its electron leaves the cell, the valence electrons relax, and the atoms and the other core electrons are held. The hole has no spin, and there is no spin–orbit coupling. Such an energy holds a constant of the PAW file, so only its shift is given, from a reference in the same supercell. Our own code aligns each cell with the perfect one by its far atoms' core levels, and takes out the potential of a charged defect's images, as Kumagai and Oba's point charges (Phys. Rev. B 89, 195205) in the crystal's calculated static permittivity. Bader charges are from critic2, with the smooth valence density summed in the whole density's basins, so they can differ from all-electron ones. The warm-ups start from neutral atoms' density, which in a charged cell draws a harmless warning from VASP's mixer (BRMIX).", "definitions": "A positive shift is to a higher binding energy. It's that between two peaks of one sample, with one Fermi level, in the limit of few defects. A defect that moves the Fermi level also moves all the peaks together, which isn't counted. A charged defect's own potential is counted, with no screening by free carriers or by a nearby defect of the other sign. The initial-state part is from the Kohn–Sham core level in the ground state, and the screening part is the rest, which is negative where the electrons screen the hole better than at the reference. The final state is the one that an SCF with a closed shell reached, and there are no satellites, widths or intensities. Few atoms lie beside a dilute defect, so a shift doesn't show that its peak could be seen. A small v is a vacancy.", "lab_check": "This method missed its lab check, whose mark was a mean miss of 25%. On 36 shifts of a host's atom with one or two known bonds changed, r²SCAN's mean miss was 0.63 eV, or 56% of the measured shifts' mean size (59% in HSE06 and 52% in PBEsol). Of the 34 that were measured at 0.3 eV or more, it gave 33 the right sign and 1 almost no shift, but it gave the smaller shift of Si–H in silicon the wrong sign. All are lines of O, C, Si, Ge or As, so no metal's line was checked, and none was measured at a lone defect in a bulk crystal. They are of the same bond at a surface, at an interface or in a film, where its strain, screening and charge differ. Our shift was too large in 13 of the 14 where our defect was charged (mostly O–H), and too small in 15 of the 22 where it was neutral. On 6 shifts between two forms of a guest, mostly in heavily doped or implanted samples, r²SCAN's mean miss was 2.55 eV (89%), with every sign right. Most of that miss is from two shifts in SiO₂ between forms of opposite charge, which it made about 2.5 times too large.", "known_error": "In our tests in r²SCAN, a cell about twice as large moved 35 shifts at 16 charged defects by a mean 0.02 eV (1.5% of their mean size) and at most 0.08, and 12 shifts at 6 neutral ones by a mean 0.04 eV (6%) and at most 0.15, at a deep defect in silicon. A cutoff of 600 eV with harder PAW files for the light elements moved 20 shifts by a mean 0.01 eV (0.7%). Like atoms' core levels in the perfect cells differ by up to 0.04 eV, and mostly by under 0.01, so a shift of under 0.1 eV means little. Searching 61 defects again, with three times the random moves, found a lower state at 7 of their 183 stable charges (4%).", "lines": [{"line": "N 1s", "atom": "N1", "which": "the defect's own N", "neighbours_in_r²SCAN": "1 Zr at 2.02 Å and 3 Sc at 2.08 to 2.16 Å", "Bader_charge_in_r²SCAN_e": -1.71, "against": "the line of N_O(-1) in the same crystal", "shift_eV": {"r²SCAN": 0.64, "HSE06": 0.7, "PBEsol": 0.59}, "agreement_between_methods": "The three methods agree on the sign. They span 0.11 eV, or 17% of their mean size.", "parts_in_r²SCAN_eV": {"initial_state": 0.62, "screening": 0.02}, "alignment_and_images_included_in_r²SCAN_eV": 0.27, "reference_sites_in_r²SCAN": [{"neighbours": "4 Sc at 2.04 to 2.11 Å", "Bader_charge_e": -1.72}]}, {"line": "Zr 3d", "atom": "Zr2", "which": "the defect's own Zr", "neighbours_in_r²SCAN": "1 N at 2.02 Å and 5 O at 2.09 to 2.19 Å", "Bader_charge_in_r²SCAN_e": 2.51, "against": "the line of Zr_Sc(+1) in the same crystal", "shift_eV": {"r²SCAN": -1.02, "HSE06": -1.1, "PBEsol": -0.94}, "agreement_between_methods": "The three methods agree on the sign. They span 0.16 eV, or 16% of their mean size.", "parts_in_r²SCAN_eV": {"initial_state": -0.84, "screening": -0.18}, "alignment_and_images_included_in_r²SCAN_eV": -0.2, "reference_sites_in_r²SCAN": [{"neighbours": "6 O at 2.07 to 2.15 Å", "Bader_charge_e": 2.61}]}, {"line": "O 1s", "atom": "O4", "which": "the O whose bonds the defect changes most, or one of several such, which is on or near a site of its own, 2.1 Å from the nearest part of the defect", "neighbours_in_r²SCAN": "1 Zr at 2.09 Å and 3 Sc at 2.13 to 2.20 Å", "Bader_charge_in_r²SCAN_e": -1.38, "against": "the line of O in the perfect crystal", "shift_eV": {"r²SCAN": 0.27, "HSE06": 0.28, "PBEsol": 0.25}, "agreement_between_methods": "The three methods agree on the sign. They span 0.03 eV, or 11% of their mean size.", "parts_in_r²SCAN_eV": {"initial_state": 0.26, "screening": 0.01}, "alignment_and_images_included_in_r²SCAN_eV": 0.07, "reference_sites_in_r²SCAN": [{"neighbours": "4 Sc at 2.08 to 2.16 Å", "Bader_charge_e": -1.38}]}], "structure_in_r²SCAN": {"shape": "One N lies on a 4-fold site of O, with 1 Zr at 2.02 Å and 3 Sc at 2.08 to 2.16 Å. One Zr lies on a 6-fold site of Sc, with 1 N at 2.02 Å and 5 O at 2.09 to 2.19 Å. Those two atoms are 2.02 Å apart. The site of Sc that holds Zr is of kind 2 of 2, which has 6 O at 2.08 to 2.16 Å in the perfect crystal.", "largest_force_eV_per_Å": 0.02, "triplet_above_the_closed_shell_at_this_structure_and_k_point_eV": 4.08, "nearest_and_most_shifted_atoms": {"columns": "atom, x, y and z (Å from the defect's middle), Bader charge (e), and initial-state shift (eV; N 1s, O 1s, Sc 2p and Zr 3d) from its own site in the perfect crystal, or for one of the defect's own atoms from its reference", "rows": ["N1 -0.726 0.339 -0.618 -1.71 +0.62", "Zr2 0.726 -0.339 0.618 +2.51 -0.84", "Sc3 -1.679 -0.688 -2.155 +2.04 -0.32", "O4 -0.293 -1.880 1.586 -1.38 +0.26", "O5 1.833 -1.869 -0.287 -1.39 +0.26", "Sc6 -1.694 1.746 0.622 +2.04 -0.28", "Sc7 0.393 1.747 -1.807 +2.04 -0.25", "O8 2.287 0.387 1.933 -1.39 +0.17", "O9 -0.394 0.807 2.084 -1.38 +0.19", "O10 1.975 0.823 -0.748 -1.38 +0.16", "O11 -0.304 3.073 -0.286 -1.38 -0.07", "O12 -0.305 0.471 -3.369 -1.38 -0.08", "O13 -2.653 -1.792 -0.648 -1.38 -0.09", "O14 -2.991 0.828 -2.888 -1.38 -0.06", "O15 -3.096 0.468 1.602 -1.38 -0.04", "Sc16 -1.719 -0.702 2.772 +2.07 +0.06"]}, "references": {"N_O(-1)": "One N lies on a 4-fold site of O, with 4 Sc at 2.04 to 2.11 Å.", "Zr_Sc(+1)": "One Zr lies on a 6-fold site of Sc, with 6 O at 2.07 to 2.15 Å. The site of Sc that holds Zr is of kind 2 of 2, which has 6 O at 2.08 to 2.16 Å in the perfect crystal."}, "primitive_cell_Å": ["4.9169 4.9169 4.9169", "4.9169 -4.9169 -4.9169", "-4.9169 4.9169 -4.9169"], "supercell_matrix": [[1, 2, 1], [-2, -1, -1], [-1, 0, 1]], "nearest_image_Å": 13.9}, "run_times": ["r²SCAN relaxation in VASP, with core levels and a triplet's single point, 3 runs (160 atoms): 628 to 1,128 s each on 16 vCPUs (AMD EPYC, Intel Xeon).", "r²SCAN relaxation of the perfect cell in VASP, with core levels (160 atoms): 527 s on 16 vCPUs (AMD EPYC).", "r²SCAN single point in VASP, and its Bader charges in critic2, 4 runs (160 atoms): 238 to 498 s each on 16 vCPUs (AMD EPYC, Intel Xeon).", "r²SCAN single points without a core hole and with each, in VASP, from a semilocal warm-up, 4 runs (160 atoms): 513 to 2,113 s each on 16 vCPUs (AMD EPYC, Intel Xeon).", "HSE06 single point without a core hole, in VASP, from a semilocal warm-up, 4 runs (160 atoms): 1,433 to 2,988 s each on 16 vCPUs (AMD EPYC, Intel Xeon).", "HSE06 single point with a core hole, in VASP, from a semilocal warm-up, 6 runs (160 atoms): 1,731 to 2,822 s each on 16 vCPUs (AMD EPYC, Intel Xeon).", "PBEsol single points without a core hole and with each, in VASP, from a semilocal warm-up, 4 runs (160 atoms): 426 to 786 s each on 16 vCPUs (AMD EPYC, Intel Xeon).", "PBEsol single point without a core hole, in VASP, from a semilocal warm-up (160 atoms): 157 s on 16 vCPUs (AMD EPYC)."]}